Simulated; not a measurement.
{"formula": "InGa2N3", "space_group": "Cc", "property": "second-order optical susceptibility", "method": {"name": "r²SCAN perturbation theory to third order, for the electrons at low frequency with the ions held", "program": "The DFT code for the response for the crystal's structure, with our own scripts for the figures over directions", "known_error": "In our tests on CdTe, ZnGeP₂, GaAs and ZnO, whose gaps in r²SCAN are under 1.5 eV, the largest entries were 1.2, 1.2, 1.35 and 3.2 times those measured with infrared light (ZnO's by Zu et al., arXiv:2304.14532), and a smaller entry was far rougher."}, "notes": ["The response has local fields but no excitons, and keeps r²SCAN's own gap, which is about 1.2 eV on its k-mesh, though a mesh can miss the band edges.", "d is half of χ⁽²⁾, in Voigt's notation with x along a, y along b and z normal to both. Symmetry, and Kleinman's at low frequency, gives the entries that aren't listed, and all change sign in the inverted crystal.", "A powder's d is Kurtz and Perry's root mean square over orientations, which ignores phase matching. The largest d is a size, without its sign.", "Miller's ratio is the powder's d over the cube of the mean linear susceptibility.", "The remaining notes are on the crystal's structure and ground state.", "The gap in r²SCAN is typically 20 to 30% too narrow, by our tests."], "values": {"powder_d_pm_per_V": 2.96, "largest_d_with_pump_and_harmonic_polarised_alike_pm_per_V": 4.61, "light_polarised_for_that_d": "at θ = 62° from z and φ = 120° from x", "d_pm_per_V": {"d12": -2.8, "d32": 2.28, "d33": 1.84, "d31": 1.78, "d11": 1.69, "d13": -0.11}, "refractive_indices_for_light_polarised": {"at θ = 28° from z and φ = 180° from x": 2.513, "along b": 2.522, "at θ = 62° from z and φ = 0° from x": 2.531}, "miller_ratio_pm_per_V": 0.019}, "structure": {"cell": {"a": 5.701, "b": 9.916, "c": 5.679, "beta": 109.04}, "sites": [["In", "4a", 0, 0.0869, 0], ["Ga", "4a", 0.0009, 0.4173, 0.9982], ["Ga", "4a", 0.4985, 0.2455, 0.9978], ["N", "4a", 0.359, 0.4033, 0.1035], ["N", "4a", 0.3635, 0.2354, 0.6303], ["N", "4a", 0.3991, 0.0815, 0.1325]], "relaxed_in": "r²SCAN", "starting_structure": "a calculated one from the Alexandria database"}, "ground_state": {"method": "r²SCAN", "program": "dft", "energy_above_hull_meV_per_atom": 37, "magnetic_order": "none"}, "notes_on_the_results": {"notes": ["The structure was relaxed with older ones.", "The remaining notes are on the crystal's structure and ground state.", "Another structure of this formula, one from the Materials Project in space group Cmc2_1, lies 25 meV per atom below the crystal."]}, "run_times": {"this_property": ["r²SCAN DFPT Raman tensors and χ⁽²⁾ with their ground state (12 atoms, 4×4×4 k-mesh, further k-points of its own for the field's response): 19 min on 16 vCPUs (Intel Xeon)."]}}